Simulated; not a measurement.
{"formula": "TeO3", "space_group": "R-3c", "property": "core-level shift in X-ray photoemission", "of": {"line": "Te 3d", "reference": "NiTe₂, in space group 164"}, "method": {"name": "r²SCAN without spin–orbit coupling, with a core electron taken out of one atom in a supercell of 64 atoms, and the valence electrons relaxed (ΔSCF). Our own script subtracts the reference crystal's result", "program": "VASP 6.6.1, with our DFT code and pydefect 0.10.1 for a charged supercell's images", "known_error": "In our tests on 16 lines of oxides with a gap, 11 shifts were 0.4 to 1.5 eV above the measured ones, by 1.1 on average, and the others, which were Ti's and those of the narrow-gap Bi₂O₂Se, were up to 0.8 below them."}, "notes": ["The hole leaves the supercell charged. The screening part includes a correction of +0.51 eV for its periodic images, with the electrons' permittivity of 4.4 to 4.9 that our DFT code gives in r²SCAN.", "Counted from the valence band's top, as the known error's measurements of such crystals are too, a shift tells as much of that top as of the atom's charge. Counted from the Fermi level, as most spectra are, the line would lie higher by up to that top's real distance from the conduction band. The top is r²SCAN's, whose error differs between kinds of state, so a small shift between two crystals with unlike tops may be the functional's.", "A positive shift is a higher binding energy than the reference's. The initial-state part is from the level's depth in the ground state, and the screening part is positive where the hole is screened less well than in the reference. Satellites, vibrations and surfaces are left out.", "The level's depth is from the crystal's own cell, and the screening part from two runs of the supercell with the same settings, with the hole and without. There the hole's atom is a species of its own, and the others may have softer PAW files.", "The reference was calculated at its measured structure.", "The remaining notes are on the crystal's structure and ground state.", "The gap in r²SCAN is typically 20 to 30% too narrow, by our tests."], "structure": {"cell": {"a": 4.945, "c": 13.079}, "sites": [["Te", "6b", 0, 0, 0], ["O", "18e", 0.3644, 0, 0.25]], "relaxed_in": "r²SCAN", "starting_structure": "a measured one from the Crystallography Open Database"}, "values": {"binding_energy_from_the_valence_band_top_eV": 575.16, "binding_energy_shift_eV": 2.54, "initial_state_part_eV": 0.85, "screening_part_eV": 1.69, "counted_from": "the valence band's top", "reference_counted_from": "the Fermi level"}, "ground_state": {"method": "r²SCAN", "program": "our DFT code", "energy_above_hull_meV_per_atom": 0, "magnetic_order": "none"}, "run_times": {"this_property": ["Our DFT code, r²SCAN DFPT permittivity and Born charges with their ground state (8 atoms, 6×6×6 k-mesh, 6×6×6 k-mesh for the density and further k-points of its own for the field's response): 9 s on 16 vCPUs (AMD EPYC).", "pydefect, image-charge correction: 2 s on 4 vCPUs (AMD EPYC).", "Its runs, timed or not, include those on its reference."]}}